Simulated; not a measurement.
{"material": "amorphous SiO₂/largely crystalline HfO₂ with an oxide layer of 50% Mo and 50% P", "family": "dipole layers between amorphous silica and largely crystalline hafnia", "design": {"dopant": "Mo", "codopant": "P", "share": 50}, "added_cations_1e14_per_cm2": {"Mo": 3.63, "P": 3.63}, "method": "Learned potentials made this structure. NEP89 quenched the two films, and PET-MAD relaxed them, and then, with every mass set to 25 u, melted the middle of the stack at 5000 K, held it at 3200 K for 4.5 ps, cooled it to 1400 K in 9 ps and then to 100 K, and relaxed it. r²SCAN at 500 eV (PAW, Γ point, dipole correction) then relaxed it for up to 12 steps, towards 0.12 eV/Å. Atoms tagged 0 stayed where the potentials put them, and those tagged 2 moved as one body. The undoped stacks' and crystalline oxides' values were calculated beforehand in the DFT code, with the same PAW files. A threshold shift is the vacuum step of a blank, which is the same stack with a layer of HfO₂, less this stack's. In trials with P alone, no chain of bonds joined the silica to the hafnia in 3 of 16 cells. The shift of such a cell is that of two separate faces with the oxide between them, and not of a bonded gate stack.", "check_against_measurements": "This method missed its check: for six elements, differences between mean shifts were 0.32 V off, where 0.25 was allowed and predicting no change gives 0.44. That supports a large change's direction, and not its size. The other quantities are unchecked. No measured shift was compared for Mo. No measured shift was compared for P.", "limits": "There is no silicon channel, gate metal or fixed charge, and the layer was put at the interface by hand. The potentials have no explicit long-range electrostatics. PET-MAD's energies favour large dipoles more than r²SCAN's do, so it probably exaggerates differences between layers. The slab's free faces can set its gap. The melt's height is fixed by an assumed volume for each oxide, which the added thickness mostly repeats.", "note": "This is one small glass. Its step scatters from glass to glass by 0.6 to 1.2 V, depending on the layer, so only the mean of many is a prediction. A state's shares are as the DFT code divides it among the atoms, and another division would give other shares.", "zero_of_the_shifts": "The blank only adds HfO₂ to HfO₂, which should shift nothing, yet its vacuum step lies 0.26 ± 0.05 V from that of the stack with no layer, for an unknown cause. So the zero of these shifts is unsure by about that much, and those from the blank were mostly more negative than the measured ones.", "threshold_shift_of_all_cells_V": {"mean": -0.335, "standard_error": 0.084, "cells": 124, "mean_from_the_stack_with_no_layer": -0.061}, "r2SCAN": {"vacuum_step_hafnia_less_silica_eV": -1.661, "slab_gap_eV": 2.876, "highest_filled_state_shares": {"O": 0.96, "Si": 0.0, "Hf": 0.04, "Mo": 0.0, "P": 0.0}, "lowest_empty_state_shares": {"O": 0.38, "Si": 0.01, "Hf": 0.03, "Mo": 0.57, "P": 0.01}, "threshold_shift_V": 0.371, "largest_force_left_eV_per_angstrom": 0.112, "dopants": {"Mo": {"effective_coordination_number": 3.96, "oxygen_bond_angstrom": 1.783, "share_of_its_oxygens_on_Si": 0.16, "share_of_its_oxygens_on_Hf": 0.32}, "P": {"effective_coordination_number": 3.92, "oxygen_bond_angstrom": 1.533, "share_of_its_oxygens_on_Si": 0.07, "share_of_its_oxygens_on_Hf": 0.53}}, "Si_O_Si_bridges": 46, "oxygens_on_one_Si": 4, "O_O_bonds": 0}, "structure_from_the_learned_potentials": {"cell_angstrom": [10.5, 10.5, 31.0], "elements": "O Si O Si O O O Si Si Si Si O O O O O O O Si O O O O O O O O Si Si O O O Si Si Si Si O O O O O Si O Si Si O O Si O O O Si Si Si O O Si O O O O O O O O O O Si Si O O Si O O O Hf Hf O O O O Hf Hf O O Hf O O O Hf Hf O Hf O O O O O O Hf Hf Hf O Hf Hf O O O O O O O O O Hf Hf Hf O O O O Hf Hf O O O Hf O O Hf O Hf Hf O Hf O O O O Hf O O O O Mo O O O O O O O O Mo P O O Mo O O O O O O O P P O O Mo O O O P", "tags": "000111001000100001110011001000101100001100001110000111111100111110111110122111221122221221111121112222111211111111122221222222111121212122122222111111111111111111111111111111", "positions_angstrom": [[5.39, 8.342, 6.042], [2.246, 3.444, 6.126], [2.34, 6.485, 8.11], [2.095, 8.845, 11.948], [9.111, 5.37, 10.863], [7.512, 7.513, 12.558], [1.194, 2.421, 5.409], [0.856, 8.887, 6.625], [7.751, 4.8, 10.242], [4.861, 2.137, 6.741], [2.404, 6.354, 6.481], [0.125, 1.775, 7.734], [9.666, 9.357, 10.425], [1.341, 10.381, 6.187], [5.27, 7.155, 8.358], [6.27, 3.005, 6.753], [5.158, 4.375, 8.601], [3.183, 3.894, 10.185], [1.642, 1.221, 11.338], [5.07, 6.51, 12.659], [3.773, 2.955, 5.834], [7.704, 4.504, 8.637], [8.662, 10.082, 12.822], [3.326, 4.65, 12.843], [3.962, 6.274, 6.113], [1.108, 8.76, 8.222], [2.281, 7.982, 10.554], [6.443, 4.4, 7.606], [5.823, 9.786, 6.656], [7.312, 9.922, 6.067], [7.309, 10.408, 10.613], [1.628, 7.661, 5.886], [4.814, 5.058, 13.273], [6.345, 2.827, 11.761], [0.986, 2.712, 8.714], [5.941, 8.342, 9.214], [6.418, 5.698, 6.614], [5.719, 9.681, 8.285], [2.536, 10.377, 11.597], [0.549, 8.83, 12.445], [4.353, 1.982, 8.292], [0.433, 1.247, 6.23], [5.031, 0.62, 6.183], [8.786, 10.09, 6.62], [9.979, 9.901, 11.912], [6.591, 5.831, 10.67], [5.493, 8.206, 10.753], [1.553, 7.498, 9.124], [9.752, 8.802, 6.357], [9.444, 0.815, 5.768], [1.853, 4.984, 5.791], [2.477, 4.003, 11.661], [0.094, 5.215, 10.315], [6.247, 7.058, 11.693], [0.141, 0.873, 11.824], [2.153, 2.497, 12.169], [7.176, 0.04, 12.242], [5.208, 2.47, 10.666], [0.121, 3.906, 9.361], [8.699, 10.322, 8.235], [7.576, 8.192, 9.228], [7.606, 3.353, 10.936], [5.855, 3.942, 12.8], [0.292, 6.615, 9.554], [1.623, 1.672, 9.785], [2.088, 3.343, 7.725], [1.215, 4.988, 11.445], [8.314, 9.584, 9.601], [4.435, 3.17, 9.424], [6.795, 1.548, 12.598], [6.201, 9.641, 13.15], [5.295, 6.881, 6.756], [3.397, 8.068, 21.271], [7.758, 0.504, 25.587], [7.43, 9.254, 23.774], [5.474, 5.754, 21.303], [8.69, 9.116, 18.588], [8.752, 7.172, 21.758], [10.199, 0.509, 25.536], [4.901, 9.26, 23.578], [9.876, 8.225, 17.107], [2.061, 3.781, 20.341], [1.068, 4.004, 24.063], [2.507, 4.003, 25.589], [4.948, 7.509, 25.536], [8.904, 5.754, 25.163], [0.397, 2.556, 19.73], [7.758, 4.004, 25.591], [2.181, 2.254, 23.775], [10.074, 1.999, 21.556], [5.179, 9.174, 21.072], [3.151, 2.549, 21.377], [10.387, 1.705, 17.953], [5.792, 0.449, 21.883], [2.508, 0.503, 25.589], [8.893, 0.463, 18.136], [4.748, 3.687, 17.233], [1.029, 0.503, 21.853], [7.43, 2.255, 23.776], [3.652, 5.753, 25.164], [3.653, 9.252, 25.163], [6.318, 4.005, 24.064], [0.86, 8.016, 15.041], [10.317, 6.044, 21.467], [8.728, 9.163, 21.693], [2.18, 9.254, 23.774], [2.996, 5.978, 17.813], [5.145, 7.324, 19.547], [8.561, 3.31, 18.213], [3.736, 5.159, 20.625], [5.211, 2.475, 19.382], [6.018, 3.931, 21.954], [4.15, 1.222, 17.491], [2.007, 8.526, 19.008], [5.026, 2.241, 21.417], [1.067, 0.504, 24.063], [8.904, 2.255, 25.164], [10.199, 4.009, 25.533], [10.153, 2.261, 23.579], [1.323, 5.708, 20.025], [7.759, 7.504, 25.588], [1.068, 7.504, 24.061], [8.903, 9.254, 25.163], [2.508, 7.503, 25.587], [10.152, 9.263, 23.577], [10.151, 5.763, 23.577], [1.767, 9.329, 20.885], [2.841, 3.032, 18.621], [10.047, 9.166, 20.149], [2.92, 6.811, 19.592], [2.18, 5.753, 23.774], [3.092, 10.007, 17.875], [6.317, 7.504, 24.063], [3.634, 10.241, 20.032], [6.317, 0.503, 24.062], [6.058, 7.546, 21.989], [7.43, 5.753, 23.777], [10.199, 7.509, 25.534], [7.296, 9.262, 20.264], [3.653, 2.253, 25.165], [4.903, 2.26, 23.58], [4.948, 4.008, 25.536], [4.949, 0.506, 25.535], [4.901, 5.763, 23.579], [8.24, 4.371, 19.547], [5.433, 6.308, 17.236], [8.71, 0.692, 21.749], [2.48, 4.292, 15.846], [10.491, 5.978, 16.2], [2.778, 8.409, 13.423], [7.123, 7.948, 17.988], [0.065, 4.179, 13.795], [8.973, 7.406, 14.835], [3.81, 5.185, 16.356], [10.106, 7.436, 15.826], [4.923, 5.082, 14.889], [4.752, 8.756, 17.666], [10.006, 4.263, 15.376], [7.817, 9.68, 15.482], [0.056, 2.767, 16.301], [6.621, 5.104, 19.697], [3.096, 6.868, 15.34], [8.329, 4.234, 15.289], [0.956, 7.632, 21.908], [9.352, 5.735, 19.54], [5.651, 7.566, 18.013], [2.458, 8.162, 14.947], [1.362, 0.461, 17.929], [0.697, 4.014, 21.926], [7.274, 8.527, 14.331], [2.78, 9.335, 15.851], [6.025, 7.721, 15.1], [8.638, 3.553, 21.078], [4.244, 2.579, 18.183]]}, "structure_after_r2SCAN": {"cell_angstrom": [10.5, 10.5, 31.0], "elements": "O Si O Si O O O Si Si Si Si O O O O O O O Si O O O O O O O O Si Si O O O Si Si Si Si O O O O O Si O Si Si O O Si O O O Si Si Si O O Si O O O O O O O O O O Si Si O O Si O O O Hf Hf O O O O Hf Hf O O Hf O O O Hf Hf O Hf O O O O O O Hf Hf Hf O Hf Hf O O O O O O O O O Hf Hf Hf O O O O Hf Hf O O O Hf O O Hf O Hf Hf O Hf O O O O Hf O O O O Mo O O O O O O O O Mo P O O Mo O O O O O O O P P O O Mo O O O P", "tags": "000111001000100001110011001000101100001100001110000111111100111110111110122111221122221221111121112222111211111111122221222222111121212122122222111111111111111111111111111111", "positions_angstrom": [[5.39, 8.342, 6.042], [2.246, 3.444, 6.126], [2.34, 6.485, 8.11], [2.114, 8.812, 11.891], [9.115, 5.354, 10.876], [7.491, 7.556, 12.528], [1.194, 2.421, 5.409], [0.856, 8.887, 6.625], [7.769, 4.775, 10.236], [4.861, 2.137, 6.741], [2.404, 6.354, 6.481], [0.125, 1.775, 7.734], [9.671, 9.374, 10.432], [1.341, 10.381, 6.187], [5.27, 7.155, 8.358], [6.27, 3.005, 6.753], [5.158, 4.375, 8.601], [3.165, 3.875, 10.134], [1.678, 1.204, 11.321], [5.111, 6.479, 12.664], [3.773, 2.955, 5.834], [7.704, 4.504, 8.637], [8.728, 10.084, 12.877], [3.371, 4.649, 12.731], [3.962, 6.274, 6.113], [1.108, 8.76, 8.222], [2.319, 7.965, 10.51], [6.443, 4.4, 7.606], [5.823, 9.786, 6.656], [7.312, 9.922, 6.067], [7.318, 10.357, 10.689], [1.628, 7.661, 5.886], [4.848, 5.001, 13.206], [6.38, 2.787, 11.712], [0.986, 2.712, 8.714], [5.941, 8.342, 9.214], [6.418, 5.698, 6.614], [5.719, 9.681, 8.285], [2.563, 10.348, 11.576], [0.58, 8.828, 12.41], [4.353, 1.982, 8.292], [0.433, 1.247, 6.23], [5.031, 0.62, 6.183], [8.786, 10.09, 6.62], [10.013, 9.912, 11.911], [6.612, 5.816, 10.657], [5.484, 8.196, 10.754], [1.553, 7.498, 9.124], [9.752, 8.802, 6.357], [9.444, 0.815, 5.768], [1.853, 4.984, 5.791], [2.482, 3.976, 11.612], [0.098, 5.208, 10.322], [6.243, 7.037, 11.666], [0.18, 0.874, 11.827], [2.221, 2.467, 12.144], [7.235, 0.02, 12.321], [5.21, 2.455, 10.652], [0.121, 3.906, 9.361], [8.699, 10.322, 8.235], [7.575, 8.197, 9.24], [7.64, 3.299, 10.876], [5.931, 3.946, 12.708], [0.297, 6.617, 9.578], [1.626, 1.659, 9.773], [2.088, 3.343, 7.725], [1.215, 4.963, 11.452], [8.316, 9.59, 9.611], [4.437, 3.165, 9.412], [6.808, 1.529, 12.599], [6.316, 9.675, 13.365], [5.295, 6.881, 6.756], [3.093, 7.659, 20.978], [7.453, 0.057, 25.294], [7.124, 8.807, 23.481], [5.246, 5.303, 20.985], [8.454, 8.762, 18.096], [8.446, 6.714, 21.446], [9.893, 0.062, 25.243], [4.596, 8.813, 23.285], [9.874, 7.744, 16.92], [1.79, 3.372, 20.082], [0.762, 3.557, 23.77], [2.202, 3.555, 25.296], [4.643, 7.061, 25.243], [8.598, 5.307, 24.87], [0.164, 2.144, 19.456], [7.452, 3.557, 25.298], [1.875, 1.807, 23.482], [9.775, 1.543, 21.259], [4.914, 8.745, 20.8], [2.866, 2.14, 21.109], [10.21, 1.349, 17.663], [5.516, 0.017, 21.611], [2.203, 0.056, 25.296], [8.715, 0.164, 17.952], [4.521, 3.304, 16.972], [0.736, 0.056, 21.554], [7.125, 1.808, 23.483], [3.347, 5.306, 24.871], [3.348, 8.805, 24.87], [6.012, 3.558, 23.771], [0.818, 7.709, 14.813], [10.024, 5.62, 21.173], [8.428, 8.713, 21.289], [1.875, 8.807, 23.481], [2.69, 5.521, 17.52], [4.896, 6.904, 19.317], [8.344, 2.913, 17.821], [3.497, 4.741, 20.323], [4.952, 2.101, 19.125], [5.736, 3.479, 21.667], [3.936, 0.859, 17.224], [1.8, 8.117, 18.708], [4.736, 1.796, 21.144], [0.761, 0.057, 23.77], [8.598, 1.807, 24.871], [9.893, 3.562, 25.24], [9.847, 1.814, 23.286], [1.084, 5.31, 19.781], [7.453, 7.057, 25.295], [0.762, 7.057, 23.768], [8.598, 8.807, 24.87], [2.202, 7.055, 25.294], [9.846, 8.816, 23.284], [9.846, 5.316, 23.284], [1.46, 8.889, 20.584], [2.588, 2.656, 18.339], [9.748, 8.709, 19.761], [2.665, 6.389, 19.302], [1.875, 5.305, 23.481], [2.911, 9.654, 17.69], [6.012, 7.057, 23.77], [3.384, 9.867, 19.789], [6.012, 0.056, 23.769], [5.769, 7.104, 21.704], [7.125, 5.306, 23.484], [9.894, 7.062, 25.241], [6.976, 8.871, 19.944], [3.348, 1.806, 24.872], [4.597, 1.812, 23.287], [4.642, 3.561, 25.243], [4.643, 0.058, 25.242], [4.596, 5.315, 23.286], [7.974, 3.891, 19.202], [5.14, 5.963, 17.023], [8.442, 0.222, 21.506], [2.346, 3.972, 15.375], [10.451, 5.585, 15.791], [2.795, 8.217, 13.283], [6.95, 7.411, 17.805], [-0.163, 3.664, 13.411], [8.937, 7.171, 14.604], [3.617, 4.796, 16.114], [10.088, 7.067, 15.578], [4.909, 4.853, 14.803], [4.655, 8.449, 17.502], [9.895, 3.863, 15.019], [7.882, 9.182, 15.836], [-0.073, 2.394, 15.984], [6.369, 4.663, 19.37], [3.042, 6.577, 15.121], [8.218, 3.913, 15.006], [0.638, 7.228, 21.612], [9.124, 5.218, 19.277], [5.449, 7.18, 17.816], [2.41, 7.872, 14.766], [1.168, 0.081, 17.691], [0.382, 3.573, 21.633], [7.287, 8.368, 14.375], [2.696, 9.032, 15.684], [6.042, 7.469, 14.991], [8.285, 2.981, 20.697], [3.998, 2.207, 17.923]]}, "run_times": ["melt and quench of 2 cells with the learned potential PET-MAD, 64 runs (174 atoms): 2,265 to 5,448 s each on 4 vCPUs (AMD EPYC, Intel Xeon).", "r²SCAN relaxation, 127 runs (174 atoms): 117 to 1,138 s each on 16 vCPUs (AMD EPYC, Intel Xeon).", "HSE06 single point, 4 runs (174 atoms): 547 to 857 s each on 16 vCPUs (AMD EPYC)."]}